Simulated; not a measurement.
{"formula": "MgCoCr4O8", "space_group": "I-4m2", "property": "magnetic ground state among collinear orders", "method": {"name": "r²SCAN+U (U = 2.3 eV on Co and 1 eV on Cr)", "program": "dft", "known_error": "On oxides and halides with a U in our tests, it told rightly whether a magnet has a net moment or is an antiferromagnet in 158 of 184, missed measured ordered moments by 0.3 μB on average, and gave an order to 10 of 11 that really have none. Its competing phases and elements may have used one too. Put on one zero, their energies agreed within 0.13 meV per atom in nine of ten, but about one magnetic run in fifty ended in another state."}, "notes": ["The moments are spins alone, and a site's is that within a sphere whose radius is about 0.4 of its atom's shortest bond.", "A label such as O1 counts that element's sites, in the structure's order.", "In our tests on oxides, the gap in r²SCAN with a U missed measured ones by 0.5 eV on average, and was about as often too wide as too narrow."], "caution": "Some of these results are doubtful; see the notes after them.", "structure": {"cell": {"a": 5.915, "c": 8.311}, "sites": [["Mg", "2a", 0, 0, 0], ["Co", "2c", 0, 0.5, 0.25], ["Cr", "8i", 0.2504, 0, 0.3743], ["O", "8i", 0.2263, 0, 0.6139], ["O", "8i", 0.2734, 0, 0.1347]], "relaxed_in": "r²SCAN+U (U = 2.3 eV on Co and 1 eV on Cr)", "starting_structure": "a calculated one from the Open Quantum Materials Database"}, "values": {"magnetic_order": "antiferromagnetic", "kind_of_order_is_decided_in_this_method": true, "net_moment_μB_per_formula_unit": 0.0, "site_moments_μB": {"Co": [2.49, -2.49], "Cr": [2.44, -2.44], "O1": [0.04, -0.04]}, "list_of_orders": [{"order": "the ground state's order (spins opposed in 2/3 of the Cr–Cr pairs at 2.95 Å, half at 2.97 Å, 2/3 of the Co–Cr pairs at 3.47 Å and half of the Cr–Cr pairs at 5.12 Å)", "energy_meV_per_magnetic_atom": -34}, {"order": "spins opposed in half of the Cr–Cr pairs at 2.95 Å, half at 2.97 Å, 3/4 of the Co–Cr pairs at 3.47 Å and half of the Cr–Cr pairs at 5.12 Å", "energy_meV_per_magnetic_atom": -34}, {"order": "spins opposed in 2/3 of the Cr–Cr pairs at 2.95 Å, 2/3 at 2.97 Å, half of the Co–Cr pairs at 3.47 Å and 1/3 of the Cr–Cr pairs at 5.12 Å", "energy_meV_per_magnetic_atom": -31}, {"order": "Co opposed to Cr (spins opposed in none of the Cr–Cr pairs at 2.95 Å, none at 2.97 Å, all of the Co–Cr pairs at 3.47 Å and none of the Cr–Cr pairs at 5.12 Å)", "energy_meV_per_magnetic_atom": -30}, {"order": "parallel spins", "energy_meV_per_magnetic_atom": 0}]}, "ground_state": {"method": "r²SCAN+U", "program": "dft", "energy_above_hull_meV_per_atom": 1}, "notes_on_the_results": {"notes": ["By their coarse meshes of k-points, the list's energies can be several meV off.", "The crystal's structure is within 0.1 Å of space group F-43m.", "Spins are opposed in all of the Cr–Cr pairs at 2.94 Å and in 3/8 at 2.96 Å.", "This is the lowest state found from 13 collinear starts. The list's distances and energies, per Co or Cr atom, are from rougher runs with fewer k-points, on the structure relaxed from parallel spins. With the two compared states relaxed and with the full k-points, this state lies 37 meV per Co or Cr atom below parallel spins. In rougher runs, whose k-points may differ, another magnetic order has nearly the lowest one's energy, and a gap in r²SCAN+U that is about 0.3 eV narrower. The list leaves out further states, from −30 up.", "In its magnetic order, a distortion strains the crystal by up to 0.4% and shifts atoms by up to 0.01 Å, which is averaged out in the structure that is given.", "The electrons with a U may settle in several states, and this is the lowest that a search found in this cell."]}}